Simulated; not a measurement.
{"property": "migration barrier of a dopant or an impurity", "host": "TiO2", "host_structure": "rutile", "guest": "Fe", "defect": "interstitial Fe", "charge": 3, "unpaired_electrons": 3, "choice_of_charge": "A rough first look in r²SCAN tried the charges +3, +2, +1 and 0, and set aside 0, for which it had no lowest form that held its carriers. This one was taken as the lowest of the rest over part of the gap. It needn't be the stable one at a given Fermi level.", "definition": "The highest point of the lowest path that was found on which the guest can travel without end in at least one direction, counted from the defect's lowest form (a form is a relaxed local minimum), at a fixed charge and spin. As for diffusion in equilibrium, the path needn't pass through that form, though a guest that starts there has to get out of it first. The guest may take a host atom's site while that atom stays beside it (within 3.3 Å for the lowest form, unless the path has a lower one, and about 4.5 Å on the way, or 0.3 Å more in the larger cell). It leaves out the energy to form the defect, and any trapping at others.", "method": "Plane-wave PAW DFT in our DFT code, on the host's r²SCAN lattice, with the supercell fixed and all atoms free. Forms were relaxed from many starts and joined by climbing-image elastic bands, in r²SCAN at 420 eV, in 72 sites with one mean-value k-point. The search then went on from its low forms and hops in 270 sites with one mean-value k-point. In all it took 174 relaxations and 154 bands in r²SCAN. r²SCAN's barrier is from single points on the deciding structures, at 520 eV with 2×2×2 k-points. HSE06's adds to each of those the change from r²SCAN to HSE06 in the 72-site cell, where both relaxed the forms and the bands. HSE06 had no search of its own. The number of unpaired electrons was held, and a path on which it changes could be lower. A charged cell has a uniform background, and no correction, which would nearly cancel in a barrier. There is no zero-point, thermal, spin–orbit or added dispersion term.", "known_errors": "Against measured barriers of interstitials, r²SCAN missed 13 in covalent semiconductors, mostly silicon, by 0.11 eV on average (at worst 0.75 too low); 5 of H, Li and He in TiO₂, SnO₂ and In₂O₃ by 0.42 eV on average (at worst 1.15 too low); and 10 loosely measured ones, most in nitrides, by 0.43 eV on average (at worst 1.15 too low). HSE06 did about as well. None was of a halogen or in HfO₂, ZrO₂ or Al₂O₃, and a measured barrier can include trapping or be along a harder direction. The search can miss a lower form or path. A second one, with other random starts and twice the effort, moved 3 of 97 barriers by over 0.1 eV. VASP, on the same structures, came within 0.02 eV of 18 r²SCAN barriers of closed-shell defects in hosts with a gap, on average, and 0.11 at worst.", "doubts": ["Some of these results are doubtful; see the notes after them."], "migration_barrier_eV": {"r2SCAN": 0.79, "HSE06": 0.68}, "r2SCAN_barrier_is_for_travel": "along [0 0 1]", "directions": {"about": "These are r²SCAN's as relaxed, and those by extent count from form A. Directions and planes are in the conventional cell, and stand for their equivalents, which together may span more dimensions than one path does. All but the lowest had a lighter search, and so are upper bounds.", "r2SCAN_barriers_by_extent_of_travel_eV": {"along [0 0 1]": 0.79, "in all three dimensions": 1.86}}, "path": {"about": "Structures and energies here are r²SCAN's as relaxed, before the final single points, and energies count from form A. A letter stands for all of a form's copies by symmetry, and a hop may be taken either way. Up to five of the lowest forms are listed, with those on the path. Other atoms than those named may lie well off their sites.", "forms": {"A": {"r2SCAN_energy_eV": 0.0, "is": "Fe between the sites. Nearest to the guest are 2 O at 1.78 Å and 4 O at 2.06 Å."}, "B": {"r2SCAN_energy_eV": 1.06, "is": "Fe on a site of Ti, with a displaced Ti atom 2.4 Å from it. Nearest to the guest are 5 O at 1.86 to 1.96 Å and 1 O at 2.20 Å."}, "C": {"r2SCAN_energy_eV": 1.08, "is": "Fe on a site of Ti, with a displaced Ti atom 2.7 Å from it. Nearest to the guest are 5 O at 1.87 to 2.00 Å and 1 O at 2.21 Å."}, "D": {"r2SCAN_energy_eV": 1.19, "is": "Fe 1.0 Å from a site of Ti, with a displaced Ti atom 2.8 Å from it. Nearest to the guest are 2 O at 1.74 Å and 2 O at 2.01 to 2.05 Å."}, "E": {"r2SCAN_energy_eV": 1.88, "is": "Fe between the sites. Nearest to the guest are 2 O at 1.74 Å and 2 O at 1.98 to 2.11 Å."}}, "hops": [{"hop": 1, "between": ["A", "A"], "largest_moves": "Fe by 1.5 Å", "r2SCAN_energies_along_it_eV": [0.01, 0.27, 0.79, 0.27, 0.0], "is_the_highest": true}], "a_sequence_of_hops_that_repeats": [1], "at_the_highest_saddle": "Nearest to the guest are 4 O at 1.83 Å."}, "other_spins_with_energies_over_this_lowest_form": [{"unpaired_electrons": 5, "lowest_form_eV": {"r2SCAN": 0.01, "HSE06": -0.3}, "top_of_its_path_eV": {"r2SCAN": 0.2, "HSE06": -0.06}}, {"unpaired_electrons": 1, "lowest_form_eV": {"r2SCAN": 0.03, "HSE06": 0.19}, "top_of_its_path_eV": {"r2SCAN": 1.32, "HSE06": 1.48}}], "r2SCAN_as_relaxed_by_sites_in_the_supercell_eV": {"72": 0.82, "270": 0.79, "72, for the larger cell's form and saddle": 0.86}, "structures": {"about": "The cells are the host's r²SCAN ones. The atoms are those within 4.5 Å of the guest, in Å from it, as r²SCAN relaxed them. The saddle needn't lie beside the lowest form.", "space_group": "P4_2/mnm (136)", "conventional_cell_ang": [[4.597, 0.0, 0.0], [0.0, 4.597, 0.0], [0.0, 0.0, 2.953]], "supercell_ang": [[13.791, 0.0, 0.0], [0.0, 13.791, 0.0], [0.0, 0.0, 14.767]], "lowest_form": ["Fe 0.00 0.00 0.00", "O 0.96 1.49 0.00", "O -0.96 -1.49 0.00", "O -1.30 0.82 -1.37", "O 1.30 -0.82 1.37", "O 1.30 -0.82 -1.38", "O -1.30 0.82 1.38", "Ti -2.61 -0.01 0.00", "Ti 2.61 0.01 0.00", "Ti 0.03 -2.50 1.53", "Ti -0.02 2.50 -1.53", "Ti -0.02 2.50 1.53", "Ti 0.02 -2.50 -1.53", "O -0.92 3.21 0.00", "O 0.92 -3.21 0.00", "O 0.89 1.43 -2.94", "O -0.89 -1.43 -2.94", "O -0.89 -1.43 2.94", "O 0.89 1.43 2.94", "O -3.23 -0.89 -1.52", "O 3.23 0.89 -1.52", "O 3.23 0.89 1.52", "O -3.23 -0.89 1.52", "Ti 2.20 0.02 -2.95", "Ti -2.20 -0.02 2.95", "Ti -2.20 -0.02 -2.95", "Ti 2.20 0.02 2.95", "O -3.73 1.42 0.00", "O 3.74 -1.42 0.00", "O 1.39 3.73 -1.48", "O -1.39 -3.73 -1.48", "O 1.39 3.73 1.48", "O -1.39 -3.73 1.48", "O -0.93 3.20 -2.97", "O 0.93 -3.20 -2.97", "O 0.93 -3.20 2.97", "O -0.93 3.20 2.97"], "highest_saddle": ["Fe 0.00 0.00 0.00", "O 1.42 -0.95 -0.65", "O 0.95 1.42 0.65", "O -1.43 0.95 -0.65", "O -0.95 -1.42 0.65", "O 0.85 1.38 -2.14", "O -0.85 -1.38 -2.14", "O -1.38 0.85 2.15", "O 1.38 -0.85 2.15", "Ti 0.03 -2.60 -0.77", "Ti -2.60 -0.03 0.77", "Ti -0.03 2.60 -0.77", "Ti 2.60 0.03 0.77", "Ti -2.37 -0.03 -2.27", "Ti 2.37 0.03 -2.27", "Ti 0.03 -2.36 2.27", "Ti -0.03 2.37 2.27", "O 3.23 0.90 -0.77", "O -0.90 3.23 0.77", "O -3.23 -0.90 -0.77", "O 0.90 -3.24 0.77", "O 1.39 -0.88 -3.68", "O -1.39 0.88 -3.68", "O 0.88 1.39 3.68", "O -0.88 -1.39 3.68", "O -0.91 3.23 -2.26", "O -3.23 -0.91 2.27", "O 3.23 0.90 2.27", "O 0.90 -3.23 -2.26", "O 1.40 3.76 -0.74", "O -3.76 1.40 0.75", "O -1.40 -3.76 -0.74", "O 3.76 -1.40 0.75", "Ti 0.03 2.20 -3.67", "Ti -0.03 -2.20 -3.67", "Ti -2.20 0.03 3.67", "Ti 2.20 -0.03 3.67"]}, "notes_on_the_results": {"doubts": ["The test that the top is a first-order saddle didn't settle.", "If the spin changes on the way, to 5 unpaired electrons, the barrier in r²SCAN could be as low as 0.20 eV. The crossing between the spins wasn't calculated.", "In HSE06 the form with 5 unpaired electrons is 0.30 eV lower, and its own barrier is 0.24 eV."]}, "warnings_in_any_run_including_those_set_aside": {"cutoff_below_recommended": "The cutoff of 420 eV is below the recommended 500 eV.", "changed_orbitals": "An atom's p, d or f electrons moved to other orbitals or atoms between two SCF runs.", "changed_spin": "The magnetic moment of an atom or the cell changed by 0.8 Bohr magnetons between two SCF runs.", "neb_end_point": "The last end point is at least 0.044 eV higher than another geometry on the same side of the energy maximum, so the barrier from this end point is underestimated.", "neb_electronic_states": "The barrier may be based on energies from two different electronic states.", "lost_moment": "An atom or the cell lost its initial magnetic moment.", "band_order_not_read": "Two electronic states cross at the path's highest point."}, "run_times": ["a first look at one charge, with several r²SCAN relaxations side by side, in our DFT code (73 atoms): 480 s on 16 vCPUs (AMD EPYC).", "a stretch of the search, which is many r²SCAN relaxations and elastic bands, in our DFT code, 6 runs (73 atoms): 1,148 to 11,093 s each on 16 vCPUs (AMD EPYC).", "r²SCAN single point, in our DFT code, 10 runs (73 atoms): 14 to 33 s each on 16 vCPUs (AMD EPYC).", "a stretch of the search, which is many r²SCAN relaxations and elastic bands, in our DFT code, 7 runs (73 to 271 atoms): 3,548 to 12,467 s each on 32 vCPUs (AMD EPYC).", "r²SCAN single point, at the higher cutoff and on the finer mesh, in our DFT code, 6 runs (271 atoms): 614 to 1,554 s each on 16 vCPUs (AMD EPYC).", "relaxations in r²SCAN and then in HSE06, in our DFT code, 3 runs (73 atoms): 118 to 321 s each on 16 vCPUs (AMD EPYC).", "elastic bands in r²SCAN and then in HSE06, with their ends' relaxations, in our DFT code, 3 runs (73 atoms): 727 to 1,869 s each on 16 vCPUs (AMD EPYC).", "HSE06 single point, in our DFT code, 3 runs (73 atoms): 71 to 178 s each on 16 vCPUs (AMD EPYC)."]}